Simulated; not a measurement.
{"formula": "CaPdCd2", "space_group": "Pnma", "property": "Bader charges", "method": {"name": "r²SCAN, with Bader's analysis of the density", "program": "our DFT code", "known_error": "In our tests on over 100 crystals, our DFT code's and VASP's mean charges of an element differed by 0.01 e in the median, and by about 0.3 e at most, in perchlorates, where our DFT code's match a calculation with all the electrons."}, "notes": ["A Bader charge is not an oxidation state: in a salt it's usually smaller, and in an alloy it also counts how the atoms share the space.", "Our own script averages the atoms' charges, and gives any maximum of the density on a bond between two like atoms of a non-metal or metalloid to those atoms.", "Electrons between the atoms, as in an electride, count as an atom's unless the density has a maximum there."], "structure": {"cell": {"a": 7.958, "b": 8.117, "c": 5.533}, "sites": [["Ca", "4c", 0.0344, 0.25, 0.1008], ["Pd", "4c", 0.3788, 0.25, 0.882], ["Cd", "8d", 0.1724, 0.0555, 0.5944]], "relaxed_in": "r²SCAN", "starting_structure": "a calculated one from the Materials Project"}, "values": {"mean_charges_e": {"Ca": 1.38, "Pd": -1.0, "Cd": -0.19}, "mean_basin_volumes_Å3": {"Ca": 14.9, "Pd": 24.3, "Cd": 25.1}}, "ground_state": {"method": "r²SCAN", "program": "our DFT code", "energy_above_hull_meV_per_atom": 0, "magnetic_order": "none"}, "run_times": {"this_property": ["Our DFT code, r²SCAN single point with Bader charges (16 atoms, 250 k-points): 25 s on 16 vCPUs (AMD EPYC)."]}}